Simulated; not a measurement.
{"formula": "CaLa2Zn8", "space_group": "Immm", "property": "orbital make-up of the electronic states", "method": {"name": "r²SCAN, with Löwdin's projections of the states", "program": "our DFT code", "known_error": "In our tests on 61 crystals, our DFT code and VASP agreed within 0.05 eV on a centre and 1 point on a share nine times in ten, but another choice of orbitals often changes a share by 10 to 60% of itself, and typically moves a centre by 0.1 eV, or by 0.3 for an early metal's d and 0.7 for a metal's p."}, "notes": ["Our DFT code projects the states on free atoms' orbitals, made orthogonal by Löwdin's method, and our own script averages over energy, so counts and shares are approximate.", "A shell's centre is the mean energy of the middle 80% of its filled states, over all its element's atoms, and its marks are the means around their 10% and 90% points. Its count includes its share of the bonds, so a formally empty shell has one too.", "In our tests against measurement (in arXiv:1505.05245 and arXiv:2007.11150), r²SCAN put the d states of Zn and Cd 1.6 to 3.2 eV too high.", "Energies are from the Fermi level, and states are counted down to −12 eV, or −17 for La 5d and Zn 3d. A shell may have gaps between its marks, so its centre is a mean and needn't be a level. Weight in a distant band can pull a mark far out, and the centre too.", "Densities of states are of both spins, and are converged to about 5%, except beside narrow peaks and in dips. Those at the Fermi level are averaged over about 0.1 eV, so beside a steep edge they take in its tail.", "The empty d shell of Ca is projected on for the shares, and not for the counts.", "The d shells of Ca and La are wide enough to take in part of the neighbours' states, so their weight in the filled states and at the Fermi level can be too high.", "The f shell of La is empty in the free atom, so its count is mixed in from other states, and its weight in the filled states and at the Fermi level depends much on the projection."], "caution": "Some of these results are doubtful; see the notes after them.", "values": {"filled_shells": {"La 5d": {"electrons_per_atom": 3.1, "centre_eV": -1.83, "lower_mark_eV": -5.5, "upper_mark_eV": -0.2}, "La 4f": {"electrons_per_atom": 0.2, "centre_eV": -1.28, "lower_mark_eV": -5.0, "upper_mark_eV": -0.2}, "Zn 3d": {"electrons_per_atom": 10.0, "centre_eV": -7.34, "lower_mark_eV": -7.8, "upper_mark_eV": -6.9}}, "states_at_the_fermi_level_per_eV_per_atom": 0.59, "mean_states_per_eV_per_atom_in_ranges_from_the_fermi_level": {"−1.5 to 0 eV": 0.53, "−0.3 to 0 eV": 0.66, "0 to 0.3 eV": 0.66, "0 to 1.5 eV": 0.46}, "shares_at_the_fermi_level_percent": {"La 5d": 37, "Ca 3d": 10, "La 4f": 4, "Zn 3d": 1, "the rest": 48}, "states_at_the_fermi_level_per_eV_per_atom_of_its_element": {"Ca 3d": 0.66, "La 5d": 1.2, "La 4f": 0.13, "Zn 3d": 0.008}}, "structure": {"cell": {"a": 4.509, "b": 6.897, "c": 14.805}, "sites": [["Ca", "2a", 0, 0, 0], ["La", "4j", 0.5, 0, 0.3563], ["Zn", "4h", 0, 0.1803, 0.5], ["Zn", "4i", 0, 0, 0.2105], ["Zn", "8l", 0, 0.3185, 0.3412]], "relaxed_in": "r²SCAN", "starting_structure": "a calculated one from the Alexandria database"}, "ground_state": {"method": "r²SCAN", "program": "our DFT code", "energy_above_hull_meV_per_atom": 40, "magnetic_order": "none"}, "notes_on_the_results": {"notes": ["Within 1.5 eV of the Fermi level the density of states, per eV and atom and averaged over about 0.1 eV, is highest (0.72) at −0.25 eV. It stays above half of that from −1.13 to +0.72 eV. Within 1.5 eV of the Fermi level it is lowest (0.26) at +0.90 eV.", "The rest of the states lies in shells that aren't named, such as most elements' outer s, or in no orbital, as between the atoms. At the Fermi level it is so large that the named shells are a poor description. Most metals' empty p shells aren't projected on, so their neighbours' counts and shares take in part of that weight."]}, "run_times": {"this_property": ["Our DFT code, r²SCAN single point with density of states, 2 runs (11 atoms, 8×8×8 k-mesh, 15×15×15 k-mesh for the density of states): 60 to 62 s each on 16 vCPUs (AMD EPYC).", "Of these, the runs added for the analysis of the shells (methods run: r²SCAN) used 17 vCPU-minutes.", "Of these, the runs added for the analysis of the Fermi level (methods run: r²SCAN) used 16 vCPU-minutes.", "A calculation may also rest on runs that weren't added for it."]}}